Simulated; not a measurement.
{"formula": "IrPt2Cu", "space_group": "R-3m", "property": "Mössbauer parameters", "of": {"nucleus": "193Ir"}, "method": {"name": "r²SCAN", "program": "dft", "known_error": "These runs use's own PAW data, which differ from the ground state's."}, "notes": ["Spin–orbit coupling is left out, which can move the gradients at and beside Ir and Pt. In our tests it moved some heavy elements' by next to nothing, and Bi's in Bi₂Se₃ by over half."], "structure": {"cell": {"a": 2.734, "c": 26.293}, "sites": [["Ir", "3a", 0, 0, 0], ["Pt", "6c", 0, 0, 0.2472], ["Cu", "3b", 0, 0, 0.5]], "relaxed_in": "r²SCAN", "starting_structure": "a calculated one from the Alexandria database"}, "values": {"sites": {"Ir": {"isomer_shift_mm_per_s": -0.35, "quadrupole_splitting_mm_per_s": 0.77, "Vzz_1e21_V_per_m2": 4.99, "asymmetry": 0, "Vzz_axis": "along c"}}}, "ground_state": {"method": "r²SCAN", "program": "dft", "energy_above_hull_meV_per_atom": 106, "magnetic_order": "none"}, "notes_on_the_results": {"notes": ["The parameters are for atoms at rest. Velocities are for the γ ray of 73 keV. The splitting has the sign of eQVzz, for the ground level's tabulated quadrupole moment Q of +751 mb (Stone, IAEA, INDC(NDS)-0833, 2021).", "At Ir, a coarser mesh of k-points changes the quadrupole splitting by 0.04 mm/s.", "By Löwdin's projections in the DFT code, Ir's d orbitals hold 7.90 electrons, and dxy + dx²−y² − (dxz + dyz)/2 − dz² is −0.04, with z along the axis of Vzz. These counts move charge from anions to cations, so they compare only between sites with like neighbours, and to about 0.03 electron. A positive imbalance makes Vzz more positive, but uneven p orbitals, which aren't counted, often outweigh it.", "The isomer shift is against Ir metal, from the density at the nucleus by a straight line that is fitted to the measured shifts of 7 sites. So few sites make the known error itself unsure, and five of them are complex ions, which we calculated in salts of our own choice."]}, "run_times": {"this_property": ["r²SCAN single point with electric field gradients (4 atoms, 21,296 k-points): 85 s on 4 vCPUs (Intel Xeon).", "r²SCAN single point with electric field gradients on a coarser k-mesh as a check (4 atoms, 8,192 k-points): 50 s on 4 vCPUs (Intel Xeon).", "r²SCAN single point (4 atoms, 3,456 k-points): 38 s on 4 vCPUs (Intel Xeon).", "Together these used 12 vCPU-minutes."]}}